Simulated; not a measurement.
{"formula": "MgGe2Te3", "space_group": "Immm", "property": "electric field gradients and quadrupole couplings", "method": {"name": "r²SCAN+rVV10", "program": "dft", "known_error": "In our tests on 74 crystals, 83 quadrupole couplings of various elements lay typically 10% from the measured ones, and within 25% four times in five, though small ones can be far off."}, "notes": ["The gradients are for atoms at rest. Vzz is the tensor's principal value of largest size. A coupling is the size of eQVzz/h, for the isotope's tabulated quadrupole moment Q (Stone, IAEA, INDC(NDS)-0833, 2021). A site's number counts its element's sites in the structure's order.", "Spin–orbit coupling is left out, which can move the gradients at and beside Te. In our tests it moved some heavy elements' by next to nothing, and Bi's in Bi₂Se₃ by over half."], "caution": "Some of these results are doubtful; see the notes after them.", "values": {"sites": {"Mg": {"Vzz_1e21_V_per_m2": 0.04, "asymmetry": 0.85, "Vzz_axis": "along a", "isotope": "25Mg", "quadrupole_coupling_size_MHz": 0.193, "highest_NQR_line_MHz": 0.052}, "Ge": {"Vzz_1e21_V_per_m2": -1.98, "asymmetry": 0.24, "isotope": "73Ge", "quadrupole_coupling_size_MHz": 9.37, "highest_NQR_line_MHz": 1.55}, "Te1": {"Vzz_1e21_V_per_m2": -19.4, "asymmetry": 0.05}, "Te2": {"Vzz_1e21_V_per_m2": 12.1, "asymmetry": 0.12}}}, "structure": {"cell": {"a": 4.228, "b": 5.926, "c": 12.592}, "sites": [["Mg", "2a", 0, 0, 0], ["Ge", "4i", 0, 0, 0.3343], ["Te", "2d", 0.5, 0, 0.5], ["Te", "4j", 0.5, 0, 0.1662]], "relaxed_in": "r²SCAN+rVV10", "starting_structure": "a calculated one from the Alexandria database"}, "ground_state": {"method": "r²SCAN+rVV10", "program": "dft", "energy_above_hull_meV_per_atom": 61, "magnetic_order": "none"}, "notes_on_the_results": {"notes": ["Where the asymmetry is near 1, Vzz's sign and axis say little.", "The remaining notes are on the crystal's structure and ground state.", "In r²SCAN+rVV10, a gap as narrow as this crystal's is often half the real one, or less."]}, "run_times": {"this_property": ["r²SCAN+rVV10 single point with electric field gradients (6 atoms, 243 k-points): 10 s on 4 vCPUs (AMD EPYC)."]}}